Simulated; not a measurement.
{"formula": "SrLaRu2Si2", "space_group": "P4mm", "property": "Bader charges", "method": {"name": "r²SCAN, with Bader's analysis of the density", "program": "our DFT code", "known_error": "In our tests on over 100 crystals, our DFT code's and VASP's mean charges of an element differed by 0.01 e in the median, and by about 0.3 e at most, in perchlorates, where our DFT code's match a calculation with all the electrons."}, "notes": ["Sites are numbered by element in the order of the structure's list, and are given only where an element's atoms differ by 0.05 e or more.", "A Bader charge is not an oxidation state: in a salt it's usually smaller, and in an alloy it also counts how the atoms share the space.", "Our own script averages the atoms' charges, and gives any maximum of the density on a bond between two like atoms of a non-metal or metalloid to those atoms.", "Electrons between the atoms, as in an electride, count as an atom's unless the density has a maximum there."], "structure": {"cell": {"a": 4.264, "c": 7.435}, "sites": [["Sr", "1a", 0, 0, 0], ["La", "1b", 0.5, 0.5, 0.3805], ["Ru", "2c", 0.5, 0, 0.6746], ["Si", "1a", 0, 0, 0.5237], ["Si", "1b", 0.5, 0.5, 0.8266]], "relaxed_in": "r²SCAN", "starting_structure": "a calculated one from the Open Quantum Materials Database"}, "values": {"mean_charges_e": {"Sr": 1.28, "La": 1.25, "Ru": -0.99, "Si": -0.27}, "charges_of_unlike_sites_e": {"Si1": -0.24, "Si2": -0.31}, "mean_basin_volumes_Å3": {"Sr": 21.9, "La": 28.4, "Ru": 19.5, "Si": 22.9}}, "ground_state": {"method": "r²SCAN", "program": "our DFT code", "energy_above_hull_meV_per_atom": 54, "magnetic_order": "none"}, "run_times": {"this_property": ["Our DFT code, r²SCAN single point with Bader charges (6 atoms, 640 k-points): 34 s on 4 vCPUs (AMD EPYC)."]}}